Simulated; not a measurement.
{"formula": "Sr3TiVO7", "space_group": "I4mm", "property": "vacancy", "of": {"defect": "O vacancy", "charge": 0}, "method": {"name": "r²SCAN+U (U = 1.4 eV on Ti and 1 eV on V) supercell, relaxed in a fixed cell", "program": "dft", "known_error": ""}, "notes": ["Only the neutral defect was calculated, though in a crystal with a gap a charged one may cost less.", "An element's sites are numbered in the order in which the structure lists them.", "The remaining notes are on the crystal's structure and ground state.", "r²SCAN+U can choose the wrong magnetic order, or give one to a crystal that really has none.", "A U can give moments to a compound with one d electron that really has none, as it does the metal SrVO₃, and VO₂, whose ions really pair."], "caution": "Some of these results are doubtful; see the notes after them.", "values": {"formation_energy_with_its_atom_put_in_its_element_eV": null, "element_as": null, "change_of_net_moment_muB": null}, "structure": {"cell": {"a": 3.911, "c": 20.034}, "sites": [["Sr", "2a", 0, 0, 0], ["Sr", "2a", 0, 0, 0.1766], ["Sr", "2a", 0, 0, 0.365], ["Ti", "2a", 0, 0, 0.7778], ["V", "2a", 0, 0, 0.5828], ["O", "2a", 0, 0, 0.4893], ["O", "2a", 0, 0, 0.6779], ["O", "2a", 0, 0, 0.8747], ["O", "4b", 0, 0.5, 0.0844], ["O", "4b", 0, 0.5, 0.276]], "relaxed_in": "r²SCAN+U (U = 1.4 eV on Ti and 1 eV on V)", "starting_structure": "a calculated one, made by putting other elements into a structure from the Materials Project or the Crystallography Open Database and relaxing it with the learned potential PET-OMat"}, "ground_state": {"method": "r²SCAN+U", "program": "dft", "energy_above_hull_meV_per_atom": 4, "magnetic_order": "antiferromagnetic", "kind_of_order_is_decided_in_this_method": false}, "notes_on_the_results": {"notes": ["Those differ slightly, which adds to the error of any difference between the runs, and can by itself fail a check.", "Its energy isn't settled. It changes how the orbitals are filled over 5.4 Å away, so the supercell has left the crystal's state. In a supercell of 96 atoms that repeats every 11.1 Å, the calculation gave 3.99 eV for the vacancy on O2, against O₂'s fitted energy. Relaxed again without the vacancy, the supercell stays 0.19 eV above the undistorted crystal, so the vacancy is set against the undistorted one, with only 0.05 eV taken off for that. The cell's net moment changed by 2.00 μB. A lone vacancy's energy in this crystal may be very different, so nothing here counts as a value. A learned potential (PET-OMat) gave DFT its first guess.", "The remaining notes are on the crystal's structure and ground state.", "The magnetic order is undecided, since a last start reached a state below the one that is given, and no other orders were tried there.", "Relaxed from bonds that are long and short in turn from ion to ion, which the starting structure's symmetry forbids, the crystal reaches a state with parallel spins that lies 23 meV per V below the state that is given, with a gap of about 0.6 eV. That shifts atoms by up to 0.06 Å, and the gain includes any tilts or other moves that come with it. So it would distort, and the values are the undistorted crystal's."]}, "run_times": {"this_property": ["The learned potential PET-OMat, relaxations of a supercell with a vacancy (95 atoms, 5 defect positions): 63 s on 16 vCPUs (AMD EPYC).", "r²SCAN+U single point (95 atoms, 8 k-points, spin-polarised): 22 min on 32 vCPUs (AMD EPYC).", "r²SCAN+U relaxation in a fixed cell, 18 runs (8 k-points, spin-polarised): from 4.7 min (96 atoms, 8 steps) to 19 min (95 atoms, 18 steps) on 16 vCPUs, summing to 3.3 h.", "r²SCAN+U single point (24 atoms, 32 k-points, spin-polarised): 42 s on 4 vCPUs (AMD EPYC).", "r²SCAN+U single point, 5 runs (spin-polarised): from 69 s (24 atoms, 192 k-points) to 25 min (96 atoms, 48 k-points) on 16 vCPUs (AMD EPYC), summing to 47 min.", "r²SCAN+U relaxation in a fixed cell, with its SCF unconverged (95 atoms, 8 k-points, spin-polarised, 1 step): 28 min on 16 vCPUs (AMD EPYC).", "r²SCAN+U relaxation in a fixed cell (95 atoms, 8 k-points, spin-polarised, 11 steps): 1.8 h on 32 vCPUs (AMD EPYC).", "Together these used 144 vCPU-hours.", "Its runs, timed or not, include those on the perfect crystal, but not any shared ones behind its element's energy."]}}